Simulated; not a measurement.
{"reaction": "[Ru(C₂H₃O₂)(H₂O)₅]²⁺ + C₂H₃O₂⁻ ⇌ [Ru(C₂H₃O₂)₂(H₂O)₄]⁺ + H₂O", "what": "Binding of C₂H₃O₂⁻, to give Ru(III) with 2 × acetate, at a net charge of +1", "ligand": {"name": "acetate", "as_a_neutral_molecule": "C₂H₄O₂", "SMILES_without_its_movable_protons,_and_with_its_donors_numbered": "[O-:1]C(C)=[O:2]"}, "about": "An equilibrium in water at 25 °C and infinite dilution, of the sort that decides what wet etches, cleans and polishes dissolve and keep in solution. A complex here has one central atom, and is given in its lowest form found, with whatever number of bound waters that has. Ions and ligands are crossed to fill series, so many of these species would really precipitate, polymerise or react further, or form too slowly to be seen, and none of that is considered.", "series": ["Binding of C₂H₃O₂⁻, to give M(III) with 2 × acetate, at a net charge of +1", "Binding of L, with a charge of −1, to give Ru(III) with 2 × L, at a net charge of +1", "Binding of C₂H₃O₂⁻, to give Ru(III) with n × acetate, at a net charge of +3 − n"], "method": {"solvent": "There are two models of the water, both inside a continuum. The fuller one gives each solute 12 explicit outer waters, beyond any that are bound to its centre. The other has no outer waters. The continuum has no hydrogen bonds, and hydrates small or highly charged ions too weakly, so without outer waters a reaction that neutralises charge is often too favourable by many powers of ten.", "structures": "The learned potential OrbMol-v2, with a cheap continuum and corrections from DFT, searched the number of bound waters, the donors, the protons' places, the shape and the conformation. The lowest forms were then relaxed in B3LYP-D4 by PySCF, in C-PCM water with SMD's radii, with def2-SVP on H to F, def2-TZVP on heavier atoms (less the main groups' f functions), and diffuse functions on N, chalcogens and halogens. They were ranked by their free energy in ωB97M-V, the main method, less 8 kJ/mol for each bound water, which is our estimate of its gain from outer waters. The lowest was given outer waters, as were any close second and any likely form with one or two more bound waters, which may last only among outer ones. The lowest of those was then taken, by that method and the potential's vibrations, or by DFT's own where those were in doubt. It's used in every method. The model with no outer waters uses the form from which that cluster was begun, which needn't be its own lowest. Except under its clusters, a species is described below as it is with no outer waters.", "outer_waters": "The learned potential searched about 250 arrangements of the outer waters on that form, and B3LYP-D4 relaxed the whole of the likeliest cluster in which the solute keeps its protons and ligands. Its vibrations are from one-sided differences of DFT's forces, less the potential's estimate of their anharmonic error. A solute X has the chemical potential of X(H₂O)₁₂, less that of (H₂O)₁₂ at a twelfth of the liquid's concentration. One minimum so stands for the liquid's many arrangements. Bound waters may come off as it relaxes, which leaves more than 12 outer ones, and those further ones are subtracted at water's own chemical potential. The solute's conformation isn't searched again among the waters, so it may keep an inner hydrogen bond that they would really open. A free ligand, or an ion with only water's ligands, usually has the mean of two or three independent searches. Any CCSD(T) value with outer waters is ωB97M-V's, plus what CCSD(T) changes in the reaction without them, in which each proton is for this counted as H₃O⁺ less H₂O. There is none if a species has another form among the waters.", "free_energies": "All methods share the terms for nuclear motion: a rigid rotor with B3LYP-D4's unscaled harmonic vibrations, from differences of its forces, with Grimme's free-rotor entropy for modes under about 100 cm⁻¹. Small imaginary wavenumbers, which waters' nearly free turns often give, count as real. The terms include the spin's multiplicity and the symmetry number, which for a complex and its clusters is that of its donors on the nearest ideal polyhedron, halved if it's chiral and its ligand isn't. A linear complex has the whole molecule's, if that is larger. Other forms, conformers and orbital degeneracy aren't counted. Solutes are at 1 mol/L, and water is the pure liquid.", "energies": "Final energies are single points by PySCF, in the def2-TZVPD basis with density fitting, in SMD's continuum of water at 25 °C, with SMD18's radii for Br and I and at least 2 Å for each metal. Elements past Kr have def2's scalar-relativistic core potentials, and there is no other relativity, no spin–orbit coupling and no counterpoise correction. The second continuum is C-PCM, with 1.2 times the van der Waals radii (1.32 Å for H, and at least 2.4 Å for metals) and no surface tensions. The values in a vacuum are on the same structures. There most ions with two or more negative charges don't bind their last electrons, which only the basis holds in. Open shells are unrestricted. Several fillings of the centre's open shell were tried where its levels lie close.", "water": "With outer waters, a water molecule's chemical potential is the step from (H₂O)₁₂ to (H₂O)₁₃, by the means of about 16 searches of each. Without them, it's that of one molecule in the continuum, at 55.34 mol/L.", "properties": "Charges, spins and Wiberg's bond orders are of ωB97M-V's orbitals in SMD, in intrinsic atomic orbitals that are built on the free atoms' Hartree–Fock orbitals. The frontier levels are that calculation's too, where the lowest empty one is often a diffuse state, and the dipole is about the centre of mass.", "tests": "Of 464 species that were searched again with twice the starts, 13 came out over 14 kJ/mol lower with outer waters, which is 2.5 powers of ten in a constant, and 13 as much higher. The largest fall was 25 kJ/mol. Of 925 searches of outer waters on ions that had several, 1 ended over 25 kJ/mol above their middle one, or the lower of two. Such a stray is left out, but wouldn't be noticed in a complex with a ligand, which nearly always has only one. In 189 reactions with no outer waters, ωB97M-V/def2-QZVPPD was 2.9 kJ/mol from the main method on average (4.2% of their free energies' mean size). In 189 reactions with no outer waters, ωB97M-V by Psi4 was 0.9 kJ/mol from the main method on average (1.3% of their free energies' mean size).", "runs": "The runs below include those on rival forms, whose warnings needn't apply to the forms that are used."}, "doubts": ["Some of these results are doubtful; see the notes after them."], "results": [{"model": "with 12 outer waters", "equation": "[Ru(C₂H₃O₂)(H₂O)₅]²⁺ + C₂H₃O₂⁻ ⇌ [Ru(C₂H₃O₂)₂(H₂O)₄]⁺ + H₂O", "known_error": "Against 553 binding constants that were measured, or follow from measured constants, ωB97M-V's values with 12 outer waters were 2.5 powers of ten off on average (50% of their mean size), with a mean error of +1.8. The other methods' average misses were: PBE0-D3(BJ) 3.3, r²SCAN-D4 2.9, CCSD(T) 2.5 (on 131). Between like-charged cases that differ only in the ion or the ligand, the 2741 changes were off by 67% of their measured mean size, and 92% of the 1754 of a power of ten or more had the right sign. Within one oxidation state, the 2708 changes were off by 67% of their measured mean size, and 92% of the 1736 of a power of ten or more had the right sign. The check of ωB97M-V, whose marks were 2 powers of ten, 50% and 85%, was missed. For the 270 with a ligand that we class, like this one, as binding by one donor, the mean error was +0.3, with a standard deviation of 1.9. For the 137 with this case's charges, the mean error was +1.3, with a standard deviation of 2.0. For the 17 with this ligand, the mean error was +0.6, with a standard deviation of 1.3. Too few have this ion to give an error for those.", "scatter": "Independent searches of one solute's outer waters scatter by about 6 kJ/mol, which here is a standard deviation of about 1.5 in the value.", "log₁₀ K of binding": {"ωB97M-V": 4.6, "PBE0-D3(BJ)": 5.1, "r²SCAN-D4": 4.8}, "agreement": "The 3 methods agree in sign, and span 0.5, or 11% of ωB97M-V's value. They share the structures and the model of the water, whose errors aren't in that spread."}, {"model": "with no outer waters", "equation": "[Ru(C₂H₃O₂)(H₂O)₅]²⁺ + C₂H₃O₂⁻ ⇌ [Ru(C₂H₃O₂)₂(H₂O)₄]⁺ + H₂O", "known_error": "Against 553 binding constants that were measured, or follow from measured constants, ωB97M-V's values with no outer waters were 9.3 powers of ten off on average (185% of their mean size), with a mean error of +9.3. The other methods' average misses were: PBE0-D3(BJ) 10.0, r²SCAN-D4 10.1, LC-ωPBE-D3(BJ) 10.4, CCSD(T) 9.1 (on 188). Between like-charged cases that differ only in the ion or the ligand, the 2741 changes were off by 121% of their measured mean size, and 93% of the 1754 of a power of ten or more had the right sign. Within one oxidation state, the 2708 changes were off by 120% of their measured mean size, and 93% of the 1736 of a power of ten or more had the right sign. The check of ωB97M-V, whose marks were 2 powers of ten, 50% and 85%, was missed. For the 270 with a ligand that we class, like this one, as binding by one donor, the mean error was +6.9, with a standard deviation of 5.1. For the 137 with this case's charges, the mean error was +7.7, with a standard deviation of 4.2. For the 17 with this ligand, the mean error was +5.8, with a standard deviation of 2.4. Too few have this ion to give an error for those.", "log₁₀ K of binding": {"ωB97M-V": 12.7, "PBE0-D3(BJ)": 13.0, "r²SCAN-D4": 14.0, "LC-ωPBE-D3(BJ)": 12.2}, "agreement": "The 4 methods agree in sign, and span 1.8, or 14% of ωB97M-V's value. They share the structures and the model of the water, whose errors aren't in that spread.", "in_another_continuum": {"ωB97M-V in C-PCM": 20.4}}], "free_energy's_parts_kJ_per_mol": {"ωB97M-V energy in a vacuum": -979.9, "ωB97M-V SMD solvation": 889.2, "B3LYP-D4 nuclear motion, with spin and symmetry": 18.4, "total with no outer waters": -72.3, "ωB97M-V change to the model with outer waters": 45.9, "total with 12 outer waters": -26.4}, "species": [{"species": "[Ru(C₂H₃O₂)(H₂O)₅]²⁺", "spin": "doublet", "spins_tried": ["doublet"], "ωB97M-V_⟨S²⟩": 0.752, "coordination_number": 6, "shape": "octahedral", "opposite_each_other": ["H₂O and H₂O", "H₂O and H₂O", "H₂O and carboxyl O of C₂H₃O₂"], "bonds_to_the_centre": [{"donor": "carboxyl O of C₂H₃O₂", "B3LYP-D4_lengths_Å": [1.982], "ωB97M-V_bond_orders": [0.54]}, {"donor": "H₂O", "B3LYP-D4_lengths_Å": [2.037, 2.037, 2.067, 2.082, 2.105], "ωB97M-V_bond_orders": [0.4, 0.4, 0.34, 0.37, 0.32]}], "ωB97M-V_charges_e": {"Ru": 1.41, "C₂H₃O₂": -0.49, "H₂O, on average": 0.22}, "ωB97M-V_spin_on_the_centre": 0.91, "most_positive_proton": {"on": "O", "ωB97M-V_charge_e": 0.455, "B3LYP-D4_bond_length_Å": 0.974}, "ωB97M-V_levels_eV": {"highest filled": -10.106, "lowest empty": -1.476}, "ωB97M-V_dipole_D": 14.8, "ωB97M-V_SMD_solvation_energy_kJ_per_mol": -962.3, "B3LYP-D4_zero_point_energy_kJ_per_mol": 471.2, "symmetry_number": 4, "searched": {"relaxations by the learned potential": 704, "constitutions ranked by DFT": 35, "forms that DFT began to relax": 15}, "its_clusters_with_outer_waters": [{"hydrogen_bonds_given_to_the_outer_waters": 9, "hydrogen_bonds_taken_from_them": 4, "ωB97M-V_charge_on_them_e": 0.6, "B3LYP-D4_bonds_to_the_centre_Å": {"carboxyl O of C₂H₃O₂": [2.035], "H₂O": [2.021, 2.038, 2.049, 2.097, 2.119]}, "ωB97M-V_chemical_potential_less_that_with_no_outer_waters_kJ_per_mol": -65.1}]}, {"species": "C₂H₃O₂⁻", "spin": "singlet", "ωB97M-V_most_negative_donor's_charge_e": -0.8, "ωB97M-V_levels_eV": {"highest filled": -9.431, "lowest empty": 1.207}, "ωB97M-V_dipole_D": 5.56, "ωB97M-V_SMD_solvation_energy_kJ_per_mol": -301.2, "B3LYP-D4_zero_point_energy_kJ_per_mol": 126.5, "symmetry_number": 1, "searched": {"relaxations by the learned potential": 132, "constitutions ranked by DFT": 1, "forms that DFT began to relax": 1}, "its_clusters_with_outer_waters": [{"hydrogen_bonds_given_to_the_outer_waters": 0, "hydrogen_bonds_taken_from_them": 5, "ωB97M-V_charge_on_them_e": -0.38, "ωB97M-V_chemical_potential_less_that_with_no_outer_waters_kJ_per_mol": -10.3}, {"hydrogen_bonds_given_to_the_outer_waters": 0, "hydrogen_bonds_taken_from_them": 6, "ωB97M-V_charge_on_them_e": -0.39, "ωB97M-V_chemical_potential_less_that_with_no_outer_waters_kJ_per_mol": -15.6}, {"hydrogen_bonds_given_to_the_outer_waters": 0, "hydrogen_bonds_taken_from_them": 5, "ωB97M-V_charge_on_them_e": -0.39, "ωB97M-V_chemical_potential_less_that_with_no_outer_waters_kJ_per_mol": -14.6}]}, {"species": "[Ru(C₂H₃O₂)₂(H₂O)₄]⁺", "spin": "doublet", "spins_tried": ["doublet"], "ωB97M-V_⟨S²⟩": 0.753, "coordination_number": 6, "shape": "octahedral", "opposite_each_other": ["H₂O and H₂O", "H₂O and carboxyl O of C₂H₃O₂", "H₂O and carboxyl O of C₂H₃O₂"], "bonds_to_the_centre": [{"donor": "carboxyl O of C₂H₃O₂", "B3LYP-D4_lengths_Å": [1.991, 1.992], "ωB97M-V_bond_orders": [0.51, 0.51]}, {"donor": "H₂O", "B3LYP-D4_lengths_Å": [2.079, 2.079, 2.083, 2.121], "ωB97M-V_bond_orders": [0.33, 0.33, 0.38, 0.3]}], "ωB97M-V_charges_e": {"Ru": 1.37, "C₂H₃O₂, on average": -0.53, "H₂O, on average": 0.17}, "ωB97M-V_spin_on_the_centre": 0.91, "most_positive_proton": {"on": "O", "ωB97M-V_charge_e": 0.45, "B3LYP-D4_bond_length_Å": 0.973}, "ωB97M-V_levels_eV": {"highest filled": -9.615, "lowest empty": -1.156}, "ωB97M-V_dipole_D": 14.59, "ωB97M-V_SMD_solvation_energy_kJ_per_mol": -343.4, "B3LYP-D4_zero_point_energy_kJ_per_mol": 537.8, "symmetry_number": 2, "searched": {"relaxations by the learned potential": 880, "constitutions ranked by DFT": 49, "forms that DFT began to relax": 19}, "other_forms": [{"form": "[Ru(C₂H₃O₂)(C₂H₄O₂)(OH)(H₂O)₃]⁺", "spin": "doublet", "shape": "octahedral", "donors": {"carboxyl O of C₂H₄O₂": 1, "carboxyl O of C₂H₃O₂": 1, "H₂O": 3, "OH": 1}, "the_ligands'_movable_protons_are_on": {"carboxyl O": 1}, "free_energy_above_it_with_no_outer_waters_kJ_per_mol": {"ωB97M-V": 4.6, "PBE0-D3(BJ)": 0.9, "r²SCAN-D4": -2.0, "LC-ωPBE-D3(BJ)": 3.6}}, {"form": "[Ru(C₂H₃O₂)₂(H₂O)₃]⁺", "spin": "doublet", "shape": "octahedral", "donors": {"carboxyl O of C₂H₃O₂": 3, "H₂O": 3}, "free_energy_above_it_with_no_outer_waters_kJ_per_mol": {"ωB97M-V": 10.4, "PBE0-D3(BJ)": 11.7, "r²SCAN-D4": 11.2, "LC-ωPBE-D3(BJ)": 10.3}}], "B3LYP-D4_harmonic_wavenumbers_cm⁻¹": "40 42 59 62 68 82 91 135 139 152 155 168 180 183 199 216 225 243 268 280 308 312 386 402 406 464 471 498 557 569 612 616 618 692 700 703 748 755 766 942 944 1018 1022 1042 1046 1046 1070 1311 1327 1378 1389 1408 1408 1421 1421 1589 1594 1603 1606 1611 1633 3048 3048 3130 3130 3151 3171 3171 3171 3706 3712 3715 3777 3792 3793", "B3LYP-D4_atoms_Å": "Ru 0.000 0.000 0.000; O -0.887 -0.070 -1.782; C -1.100 -1.130 -2.511; C -1.762 -0.843 -3.833; O -0.787 -2.283 -2.171; H -2.701 -0.294 -3.662; H -1.962 -1.772 -4.380; H -1.105 -0.192 -4.430; O -1.757 0.262 0.902; C -2.427 -0.624 1.586; C -3.718 -0.107 2.164; O -2.051 -1.794 1.764; H -3.503 0.739 2.835; H -4.354 0.274 1.350; H -4.243 -0.897 2.714; O 0.945 0.202 1.841; O 0.073 -2.062 0.283; O 1.847 -0.156 -0.942; O 0.032 2.105 -0.257; H -0.704 -2.205 0.897; H -0.644 2.554 0.283; H 1.442 1.023 2.001; H 2.413 -0.900 -0.670; H -0.219 -2.397 -0.613; H 1.507 -0.538 2.131; H -0.162 2.367 -1.175; H 2.406 0.639 -0.963", "its_clusters_with_outer_waters": [{"hydrogen_bonds_given_to_the_outer_waters": 6, "hydrogen_bonds_taken_from_them": 3, "ωB97M-V_charge_on_them_e": 0.37, "B3LYP-D4_bonds_to_the_centre_Å": {"carboxyl O of C₂H₃O₂": [2.029, 2.042], "H₂O": [2.036, 2.041, 2.083, 2.102]}, "ωB97M-V_chemical_potential_less_that_with_no_outer_waters_kJ_per_mol": -41.7}], "the_first_cluster's_B3LYP-D4_atoms_Å": "Ru 0.000 0.000 0.000; O -0.861 -0.012 -1.852; C -1.108 -1.042 -2.597; C -1.609 -0.727 -3.980; O -0.934 -2.220 -2.222; H -2.442 -0.011 -3.923; H -1.923 -1.638 -4.502; H -0.798 -0.239 -4.545; O -1.805 0.388 0.842; C -2.558 -0.446 1.503; C -3.841 0.140 2.031; O -2.261 -1.636 1.700; H -3.608 0.963 2.724; H -4.420 0.569 1.199; H -4.434 -0.624 2.546; O 0.896 0.122 1.830; O -0.136 -2.082 0.260; O 1.810 -0.266 -0.893; O 0.266 2.051 -0.243; H -0.936 -2.149 0.852; H 0.100 2.660 0.513; H 1.544 0.878 1.908; H 2.335 -1.075 -0.621; H -0.438 -2.374 -0.644; H 1.382 -0.715 2.112; H -0.124 2.432 -1.068; H 2.407 0.537 -0.890; O -0.621 2.634 -2.709; H -1.502 3.060 -2.555; H -0.793 1.669 -2.669; O 3.275 1.960 -0.800; H 2.820 2.654 -1.358; H 4.194 1.927 -1.105; O 3.108 -2.433 -0.116; H 2.749 -3.260 -0.547; H 4.065 -2.443 -0.273; O -2.683 3.040 0.644; H -1.959 3.586 0.985; H -2.345 2.117 0.704; O 2.197 -2.074 2.444; H 2.934 -1.935 3.058; H 2.614 -2.277 1.570; O 1.961 3.828 -2.248; H 1.116 3.420 -2.528; H 1.692 4.482 -1.558; O 0.571 -4.164 -3.446; H -0.022 -3.443 -3.134; H 1.081 -3.774 -4.172; O 2.131 -4.655 -1.246; H 1.552 -5.129 -0.629; H 1.571 -4.485 -2.046; O 0.452 3.814 1.773; H 1.275 3.325 2.012; H -0.032 3.968 2.598; O 2.619 2.161 1.853; H 3.387 2.142 2.443; H 2.971 2.148 0.927; O -3.046 3.665 -2.001; H -3.145 4.627 -2.068; H -2.950 3.481 -1.032; O 1.206 5.581 -0.238; H 0.879 5.036 0.514; H 0.451 6.130 -0.498"}], "notes_on_the_results": {"doubts": ["[Ru(C₂H₃O₂)(H₂O)₅]²⁺: In a cluster with outer waters: It has an imaginary wavenumber of 107i cm⁻¹, which was counted as real, so it may not be a minimum."]}, "run_times": ["a search by a learned potential (OrbMol-v2, with a cheap continuum), with single points by B3LYP-D4 in C-PCM water in PySCF, 4 runs (3 to 26 atoms): 18 to 407 s each on 8 vCPUs (AMD EPYC, Intel Xeon).", "relaxation of the likeliest forms by B3LYP-D4 in C-PCM water, in PySCF, 2 runs (23 atoms): 1,134 to 1,655 s each on 8 vCPUs (AMD EPYC).", "a search by a learned potential (OrbMol-v2, with a cheap continuum), with single points and forces by B3LYP-D4 in C-PCM water in PySCF, 2 runs (23 to 26 atoms): 743 to 807 s each on 8 vCPUs (AMD EPYC).", "relaxation of the likeliest forms by B3LYP-D4 in C-PCM water, in PySCF, 2 runs (3 to 7 atoms): 17 to 29 s each on 4 vCPUs (AMD EPYC).", "vibrations by B3LYP-D4 in C-PCM water, in PySCF, 2 runs (3 to 7 atoms): 5 to 31 s each on 4 vCPUs (AMD EPYC).", "def2-TZVPD single points in PySCF, in four functionals in SMD water, and in ωB97M-V also in C-PCM and a vacuum, 8 runs (3 to 24 atoms): 11 to 1,735 s each on 4 vCPUs (AMD EPYC, Intel Xeon).", "vibrations by B3LYP-D4 in C-PCM water, in PySCF, 4 runs (23 to 27 atoms): 755 to 1,275 s each on 16 vCPUs (AMD EPYC).", "a search of outer waters by a learned potential (OrbMol-v2, with a cheap continuum), 6 runs (43 to 63 atoms): 577 to 1,684 s each on 32 vCPUs (AMD EPYC, Intel Xeon).", "relaxation with outer waters by B3LYP-D4 in C-PCM water, in PySCF, 3 runs (59 to 63 atoms): 1,028 to 2,094 s each on 32 vCPUs (AMD EPYC).", "vibrations with outer waters by B3LYP-D4 in C-PCM water, in PySCF, 12 runs (43 to 63 atoms): 1,061 to 3,107 s each on 32 vCPUs (AMD EPYC, Intel Xeon).", "def2-TZVPD single points in PySCF, in three functionals in SMD water, 3 runs (59 to 63 atoms): 1,403 to 1,412 s each on 32 vCPUs (AMD EPYC).", "relaxation with outer waters by B3LYP-D4 in C-PCM water, in PySCF, 3 runs (43 atoms): 378 to 845 s each on 16 vCPUs (AMD EPYC).", "def2-TZVPD single points in PySCF, in three functionals in SMD water, 3 runs (43 atoms): 897 to 1,159 s each on 8 vCPUs (AMD EPYC).", "a search by a learned potential (OrbMol-v2, with a cheap continuum), with single points by B3LYP-D4 in C-PCM water in PySCF, 2 runs (30 atoms): 393 to 534 s each on 16 vCPUs (AMD EPYC).", "relaxation of the likeliest forms by B3LYP-D4 in C-PCM water, in PySCF, 3 runs (27 atoms): 667 to 1,676 s each on 16 vCPUs (AMD EPYC, Intel Xeon).", "a search by a learned potential (OrbMol-v2, with a cheap continuum), with single points and forces by B3LYP-D4 in C-PCM water in PySCF, 2 runs (30 atoms): 802 to 952 s each on 16 vCPUs (AMD EPYC).", "def2-TZVPD single points in PySCF, in four functionals in SMD water, and in ωB97M-V also in C-PCM and a vacuum, 6 runs (27 atoms): 997 to 1,284 s each on 8 vCPUs (AMD EPYC, Intel Xeon)."]}